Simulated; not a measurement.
{"formula": "Sr3Mn2VO9", "space_group": "P2/c", "property": "electric field gradients and quadrupole couplings", "method": {"name": "r²SCAN+U (U = 1.7 eV on Mn and 1 eV on V)", "program": "dft", "known_error": "In our tests on 74 crystals, none a known magnet or with a U, 83 quadrupole couplings lay typically 10% from the measured ones, but small ones can be far off, and in four salts with nearly degenerate d orbitals Fe's Mössbauer splittings were mostly 1.6 to 3 times too large."}, "notes": ["The gradients are for atoms at rest. Vzz is the tensor's principal value of largest size. A coupling is the size of eQVzz/h, for the isotope's tabulated quadrupole moment Q (Stone, IAEA, INDC(NDS)-0833, 2021). A site's number counts its element's sites in the structure's order.", "The gradients are those of the magnetic state, whose order, uneven filling of the orbitals or slight distortion can give a site a gradient or an asymmetry that the structure's symmetry forbids. Where it makes a site's atoms differ, the largest is given. An NQR line leaves out the hyperfine field of that order, which would split it.", "The remaining notes are on the crystal's structure and ground state.", "In our tests on oxides, the gap in r²SCAN with a U missed measured ones by 0.5 eV on average, and was about as often too wide as too narrow.", "r²SCAN+U can choose the wrong magnetic order, or give one to a crystal that really has none."], "values": {"sites": {"Sr1": {"Vzz_1e21_V_per_m2": 1.49, "asymmetry": 0.15, "isotope": "87Sr", "quadrupole_coupling_size_MHz": 11.0, "highest_NQR_line_MHz": 1.82}, "Sr2": {"Vzz_1e21_V_per_m2": 2.35, "asymmetry": 0.79, "isotope": "87Sr", "quadrupole_coupling_size_MHz": 17.3, "highest_NQR_line_MHz": 2.73}, "Mn": {"Vzz_1e21_V_per_m2": -2.14, "asymmetry": 0.38, "isotope": "55Mn", "quadrupole_coupling_size_MHz": 17.1, "highest_NQR_line_MHz": 4.99}, "V": {"Vzz_1e21_V_per_m2": 1.03, "asymmetry": 0.68, "Vzz_axis": "along b", "isotope": "51V", "quadrupole_coupling_size_MHz": 1.29, "highest_NQR_line_MHz": 0.264}, "O1": {"Vzz_1e21_V_per_m2": 13.7, "asymmetry": 0.02, "isotope": "17O", "quadrupole_coupling_size_MHz": 8.49, "highest_NQR_line_MHz": 2.55}, "O2": {"Vzz_1e21_V_per_m2": 9.93, "asymmetry": 0.1, "isotope": "17O", "quadrupole_coupling_size_MHz": 6.15, "highest_NQR_line_MHz": 1.84}, "O3": {"Vzz_1e21_V_per_m2": 10.8, "asymmetry": 0.02, "isotope": "17O", "quadrupole_coupling_size_MHz": 6.71, "highest_NQR_line_MHz": 2.01}, "O4": {"Vzz_1e21_V_per_m2": 8.36, "asymmetry": 0.05, "isotope": "17O", "quadrupole_coupling_size_MHz": 5.18, "highest_NQR_line_MHz": 1.55}, "O5": {"Vzz_1e21_V_per_m2": 6.77, "asymmetry": 0.04, "isotope": "17O", "quadrupole_coupling_size_MHz": 4.19, "highest_NQR_line_MHz": 1.26}, "O6": {"Vzz_1e21_V_per_m2": 4.56, "asymmetry": 0.17, "isotope": "17O", "quadrupole_coupling_size_MHz": 2.82, "highest_NQR_line_MHz": 0.842}}}, "structure": {"cell": {"a": 6.665, "b": 5.476, "c": 9.388, "beta": 90.66}, "sites": [["Sr", "2e", 0, 0.2453, 0.25], ["Sr", "4g", 0.3286, 0.2424, 0.5837], ["Mn", "4g", 0.1628, 0.2493, 0.9175], ["V", "2f", 0.5, 0.2589, 0.25], ["O", "2a", 0, 0, 0], ["O", "2c", 0, 0.5, 0], ["O", "2e", 0, 0.7367, 0.25], ["O", "4g", 0.3348, 0.0161, 0.8321], ["O", "4g", 0.3363, 0.2444, 0.087], ["O", "4g", 0.3413, 0.4741, 0.3326]], "relaxed_in": "r²SCAN+U (U = 1.7 eV on Mn and 1 eV on V)", "starting_structure": "a calculated one from the Alexandria database"}, "ground_state": {"method": "r²SCAN+U", "program": "dft", "energy_above_hull_meV_per_atom": 48, "magnetic_order": "antiferromagnetic"}, "notes_on_the_results": {"notes": ["By Löwdin's projections, V's d orbitals hold 3.16 electrons, and dxy + dx²−y² − (dxz + dyz)/2 − dz² is +0.01, with z along the axis of Vzz. These counts move charge from anions to cations, so they compare only between sites with like neighbours, and to about 0.03 electron. A positive imbalance makes Vzz more positive, but uneven p orbitals, which aren't counted, often outweigh it.", "The remaining notes are on the crystal's structure and ground state.", "The crystal's relaxation began in space group P-3m1 with 15 atoms in the primitive cell, and didn't keep that symmetry.", "Against the structure on which the magnetic orders were first compared, the lowest one's relaxation shifts atoms by up to 0.12 Å."]}, "run_times": {"this_property": ["r²SCAN+U single point with electric field gradients (60 atoms, 72 k-points, spin-polarised): 96 s on 16 vCPUs (AMD EPYC).", "r²SCAN+U single point (60 atoms, 72 k-points, spin-polarised): 2.4 min on 16 vCPUs (AMD EPYC).", "Together these used 64 vCPU-minutes."]}}